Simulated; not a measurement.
{"formula": "Ba2RuH6", "space_group": "Fm-3m", "property": "band gap", "method": {"name": "HSE06, without phonons or spin–orbit coupling, but for the values that name the coupling", "program": "dft"}, "notes": ["If this gap lies between the filled and the empty d levels of Ru, excitations within that shell can absorb light far below it."], "values": {"band_gap_eV": 3.2, "gap_type": "indirect", "valence_top_at": "Γ", "conduction_bottom_at": "X", "least_direct_gap_eV": 3.43, "least_direct_gap_at": "X", "band_gap_with_spin_orbit_eV": 3.15}, "structure": {"cell": {"a": 8.031}, "sites": [["Ba", "8c", 0.25, 0.25, 0.25], ["Ru", "4a", 0, 0, 0], ["H", "24e", 0.2151, 0, 0]], "relaxed_in": "r²SCAN", "starting_structure": "a calculated one from the Materials Project"}, "ground_state": {"method": "r²SCAN", "program": "dft", "energy_above_hull_meV_per_atom": 0, "band_gap_eV": 2.15, "magnetic_order": "none"}, "notes_on_the_results": {"notes": ["The gap with spin–orbit coupling is HSE06's, less the 0.05 eV that the coupling takes from the gap in r²SCAN on this structure."], "on_the_method": {"known_error": "In our tests on 13 compounds of Ru, Rh or Os without moments, to which it gave under 2.3 eV, HSE06's gap was always wider than the measured one, by 0.35 eV on average."}}, "run_times": {"this_property": ["HSE06 single point (9 atoms, 4×4×4 k-mesh): 7 s on 16 vCPUs (AMD EPYC).", "r²SCAN+SOC single point with band energies (9 atoms, 4×4×4 k-mesh, with a search for the band edges over many further k-points): 5 s on 16 vCPUs (AMD EPYC).", "Together these used 3.2 vCPU-minutes.", "Of these, the runs added for a study of the band edges with spin–orbit coupling (methods run: r²SCAN+SOC) used 80 vCPU-seconds.", "A calculation may also rest on runs that weren't added for it."]}}